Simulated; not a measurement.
{"material": "amorphous SiO₂/largely crystalline HfO₂ with an oxide layer of 75% Mo and 25% Sc", "family": "dipole layers between amorphous silica and largely crystalline hafnia", "design": {"dopant": "Sc", "codopant": "Mo", "share": 75}, "added_cations_1e14_per_cm2": {"Mo": 5.44, "Sc": 1.81}, "method": "Learned potentials made this structure. NEP89 quenched the two films, and PET-MAD relaxed them, and then, with every mass set to 25 u, melted the middle of the stack at 5000 K, held it at 3200 K for 4.5 ps, cooled it to 1400 K in 9 ps and then to 100 K, and relaxed it. r²SCAN at 500 eV (PAW, Γ point, dipole correction) then relaxed it for up to 12 steps, towards 0.12 eV/Å. Atoms tagged 0 stayed where the potentials put them, and those tagged 2 moved as one body. The undoped stacks' and crystalline oxides' values were calculated beforehand in the DFT code, with the same PAW files. A threshold shift is the vacuum step of a blank, which is the same stack with a layer of HfO₂, less this stack's.", "check_against_measurements": "This method missed its check: for six elements, differences between mean shifts were 0.32 V off, where 0.25 was allowed and predicting no change gives 0.44. That supports a large change's direction, and not its size. The other quantities are unchecked. No measured shift was compared for Mo. Measured with Sc alone, in other stacks: −0.05 V for a whole film of its oxide, with fixed charge taken out (Adachi et al., ECS Transactions 11(4), 157, 2007).", "limits": "There is no silicon channel, gate metal or fixed charge, and the layer was put at the interface by hand. The potentials have no explicit long-range electrostatics. PET-MAD's energies favour large dipoles more than r²SCAN's do, so it probably exaggerates differences between layers. The slab's free faces can set its gap. The melt's height is fixed by an assumed volume for each oxide, which the added thickness mostly repeats.", "note": "This is one small glass. Its step scatters from glass to glass by 0.6 to 1.2 V, depending on the layer, so only the mean of many is a prediction. A state's shares are as the DFT code divides it among the atoms, and another division would give other shares.", "zero_of_the_shifts": "The blank only adds HfO₂ to HfO₂, which should shift nothing, yet its vacuum step lies 0.26 ± 0.05 V from that of the stack with no layer, for an unknown cause. So the zero of these shifts is unsure by about that much, and those from the blank were mostly more negative than the measured ones. This layer's mean shift is negative from the blank and positive from the stack with no layer, so the calculation doesn't show which way it moves a threshold.", "threshold_shift_of_all_cells_V": {"mean": -0.142, "standard_error": 0.07, "cells": 127, "mean_from_the_stack_with_no_layer": 0.121}, "r2SCAN": {"vacuum_step_hafnia_less_silica_eV": -1.035, "slab_gap_eV": 2.487, "highest_filled_state_shares": {"O": 0.96, "Si": 0.0, "Hf": 0.04, "Mo": 0.0, "Sc": 0.0}, "lowest_empty_state_shares": {"O": 0.35, "Si": 0.0, "Hf": 0.02, "Mo": 0.62, "Sc": 0.0}, "threshold_shift_V": -0.61, "largest_force_left_eV_per_angstrom": 0.112, "dopants": {"Mo": {"effective_coordination_number": 3.84, "oxygen_bond_angstrom": 1.78, "share_of_its_oxygens_on_Si": 0.04, "share_of_its_oxygens_on_Hf": 0.58}, "Sc": {"effective_coordination_number": 4.96, "oxygen_bond_angstrom": 2.08, "share_of_its_oxygens_on_Si": 0.0, "share_of_its_oxygens_on_Hf": 0.82}}, "Si_O_Si_bridges": 47, "oxygens_on_one_Si": 2, "O_O_bonds": 0}, "structure_from_the_learned_potentials": {"cell_angstrom": [10.5, 10.5, 31.0], "elements": "O O O O O O Si Si Si O O O Si O Si Si Si Si O O O O O Si O O O Si O O Si O O O Si O O O Si O O Si O O O O O Si Si O Si O O O O O Si O O Si O Si O Si Si Si O O Si O O O O Hf Hf O Hf Hf O O Hf O O O Hf O O O O O O O Hf O Hf O O O O O Hf Hf O O O Hf Hf Hf O Hf O Hf O O O Hf O Hf O O O O O Hf O O O O O Hf O O Hf O Hf O O O Hf O O Hf Hf O O Mo Mo O O Sc O Mo O O O O O O O O O Mo O Mo O O O O O O O Mo Sc", "tags": "11001100000011010001100001110101101101101100000100001011100001010101011112222112122221212122212121222122211211112112121221211112221211111111221211111111111111111111111111111", "positions_angstrom": [[0.916, 5.35, 12.426], [3.102, 5.488, 10.924], [2.245, 6.961, 6.281], [9.739, 0.756, 5.494], [0.736, 1.131, 11.452], [7.289, 10.082, 10.275], [4.377, 3.445, 7.062], [8.325, 4.834, 6.842], [2.793, 5.748, 7.209], [3.972, 4.904, 6.43], [1.731, 2.239, 9.132], [9.006, 8.667, 5.822], [4.985, 0.293, 12.409], [4.126, 9.491, 12.896], [6.05, 4.673, 9.07], [7.88, 0.266, 11.636], [5.438, 9.182, 6.898], [8.047, 7.608, 6.619], [8.058, 1.578, 7.265], [2.675, 2.755, 11.476], [3.719, 7.979, 10.757], [2.16, 9.079, 8.031], [0.265, 2.458, 7.071], [9.608, 6.411, 8.853], [4.755, 3.789, 8.622], [6.989, 3.948, 10.198], [2.891, 7.039, 13.036], [0.365, 10.058, 11.566], [3.973, 8.956, 6.223], [8.865, 4.308, 12.166], [6.451, 1.424, 7.142], [8.164, 1.844, 11.313], [3.368, 4.383, 13.288], [10.213, 9.863, 7.701], [10.216, 4.872, 11.43], [0.268, 3.61, 10.609], [1.187, 9.284, 5.624], [5.489, 6.032, 9.794], [3.184, 2.776, 13.003], [9.506, 5.06, 7.955], [9.652, 6.02, 10.425], [2.564, 5.554, 12.457], [5.422, 9.258, 8.541], [1.712, 4.614, 7.681], [3.032, 2.526, 6.948], [6.487, 8.022, 6.492], [5.645, 2.652, 6.43], [3.938, 6.537, 10.007], [9.346, 2.083, 6.404], [3.34, 6.514, 8.521], [2.411, 8.58, 6.495], [6.914, 4.845, 7.689], [6.611, 0.185, 12.71], [8.411, 7.38, 8.228], [0.305, 9.495, 10.076], [9.287, 10.048, 12.09], [1.338, 2.404, 10.666], [0.404, 7.352, 8.624], [8.251, 6.157, 5.905], [1.647, 2.975, 7.703], [6.047, 0.08, 6.339], [3.071, 8.444, 12.213], [5.942, 1.275, 8.675], [7.628, 3.36, 11.557], [10.173, 9.781, 6.08], [5.852, 10.435, 9.579], [8.738, 3.546, 5.921], [4.824, 0.303, 10.782], [0.667, 8.96, 8.645], [6.703, 3.355, 12.882], [1.602, 9.153, 12.143], [4.362, 1.653, 13.096], [5.264, 9.288, 18.161], [1.989, 4.27, 23.974], [8.986, 4.264, 23.98], [0.238, 0.129, 23.682], [0.243, 6.854, 25.075], [5.717, 10.423, 19.914], [5.636, 9.287, 21.774], [7.24, 5.38, 23.695], [7.821, 3.485, 14.504], [7.24, 0.13, 23.689], [5.492, 5.71, 25.506], [0.222, 2.851, 23.491], [3.739, 1.601, 25.075], [10.378, 3.793, 19.818], [1.988, 0.461, 25.492], [5.384, 6.759, 21.454], [5.486, 2.898, 25.459], [1.977, 9.194, 21.872], [1.998, 8.154, 25.438], [3.756, 8.103, 23.486], [0.234, 1.602, 25.074], [7.011, 0.531, 17.014], [3.747, 6.856, 25.074], [0.838, 1.541, 16.488], [8.993, 8.151, 25.452], [7.417, 1.225, 19.632], [1.993, 5.714, 25.498], [1.981, 2.901, 25.441], [5.493, 9.516, 23.97], [9.074, 10.45, 20.188], [8.989, 0.456, 25.5], [3.742, 0.13, 23.68], [5.497, 8.152, 25.45], [7.194, 2.563, 21.373], [1.916, 0.04, 20.135], [5.492, 4.265, 23.983], [5.327, 1.539, 21.158], [3.552, 2.832, 21.379], [1.91, 3.945, 21.883], [0.297, 7.819, 21.408], [5.484, 0.456, 25.498], [8.908, 4.017, 21.861], [7.825, 8.028, 16.493], [7.237, 1.602, 25.082], [8.996, 1.452, 21.598], [8.988, 9.515, 23.973], [3.739, 4.276, 19.833], [8.996, 5.708, 25.504], [3.747, 2.852, 23.494], [6.756, 2.94, 15.946], [3.744, 5.378, 23.69], [7.093, 2.586, 17.909], [5.17, 1.568, 18.356], [5.532, 3.987, 21.799], [7.346, 3.802, 19.767], [8.98, 2.899, 25.458], [7.235, 2.849, 23.497], [1.991, 9.52, 23.966], [7.388, 9.212, 19.886], [0.239, 5.377, 23.689], [3.811, 8.003, 21.374], [8.908, 5.578, 17.867], [0.24, 2.643, 21.417], [3.823, 7.049, 19.183], [1.974, 1.407, 21.649], [2.166, 6.777, 21.057], [8.944, 5.246, 20.157], [9.046, 6.711, 21.601], [0.237, 8.101, 23.489], [7.245, 6.856, 25.081], [7.239, 7.8, 21.356], [7.246, 8.1, 23.492], [7.266, 6.393, 19.846], [4.016, 2.984, 18.267], [3.627, 8.622, 17.861], [9.084, 10.471, 15.324], [5.508, 4.104, 18.089], [0.31, 2.721, 18.186], [0.307, 9.243, 20.004], [0.546, 1.495, 14.767], [9.352, 10.045, 18.046], [1.766, 7.347, 17.907], [0.196, 6.413, 19.754], [1.694, 4.656, 18.225], [10.366, 6.871, 15.891], [3.709, 8.191, 16.242], [1.975, 2.403, 14.044], [3.77, 9.648, 20.159], [2.878, 1.986, 19.438], [8.812, 6.451, 16.361], [9.012, 2.739, 17.563], [8.271, 9.882, 16.697], [2.432, 9.944, 18.053], [9.525, 2.435, 14.31], [0.776, 10.447, 14.148], [9.028, 9.222, 21.845], [8.145, 5.386, 15.055], [3.23, 3.001, 16.775], [0.239, 1.272, 19.666], [1.947, 6.139, 19.12], [5.616, 5.218, 20.089]]}, "structure_after_r2SCAN": {"cell_angstrom": [10.5, 10.5, 31.0], "elements": "O O O O O O Si Si Si O O O Si O Si Si Si Si O O O O O Si O O O Si O O Si O O O Si O O O Si O O Si O O O O O Si Si O Si O O O O O Si O O Si O Si O Si Si Si O O Si O O O O Hf Hf O Hf Hf O O Hf O O O Hf O O O O O O O Hf O Hf O O O O O Hf Hf O O O Hf Hf Hf O Hf O Hf O O O Hf O Hf O O O O O Hf O O O O O Hf O O Hf O Hf O O O Hf O O Hf Hf O O Mo Mo O O Sc O Mo O O O O O O O O O Mo O Mo O O O O O O O Mo Sc", "tags": "11001100000011010001100001110101101101101100000100001011100001010101011112222112122221212122212121222122211211112112121221211112221211111111221211111111111111111111111111111", "positions_angstrom": [[0.9, 5.344, 12.4], [3.111, 5.479, 10.93], [2.245, 6.961, 6.281], [9.739, 0.756, 5.494], [0.686, 1.125, 11.412], [7.268, 10.093, 10.283], [4.377, 3.445, 7.062], [8.325, 4.834, 6.842], [2.793, 5.748, 7.209], [3.972, 4.904, 6.43], [1.731, 2.239, 9.132], [9.006, 8.667, 5.822], [4.948, 0.295, 12.407], [4.103, 9.482, 12.887], [6.05, 4.673, 9.07], [7.844, 0.276, 11.649], [5.438, 9.182, 6.898], [8.047, 7.608, 6.619], [8.058, 1.578, 7.265], [2.608, 2.763, 11.502], [3.695, 7.973, 10.756], [2.16, 9.079, 8.031], [0.265, 2.458, 7.071], [9.608, 6.411, 8.853], [4.755, 3.789, 8.622], [6.97, 3.949, 10.214], [2.858, 7.038, 13.026], [0.328, 10.056, 11.563], [3.973, 8.956, 6.223], [8.847, 4.324, 12.166], [6.451, 1.424, 7.142], [8.123, 1.857, 11.358], [3.318, 4.377, 13.304], [10.213, 9.863, 7.701], [10.192, 4.869, 11.418], [0.225, 3.607, 10.583], [1.187, 9.284, 5.624], [5.487, 6.036, 9.79], [3.12, 2.77, 13.028], [9.506, 5.06, 7.955], [9.634, 6.026, 10.421], [2.543, 5.547, 12.453], [5.422, 9.258, 8.541], [1.712, 4.614, 7.681], [3.032, 2.526, 6.948], [6.487, 8.022, 6.492], [5.645, 2.652, 6.43], [3.936, 6.533, 10.009], [9.346, 2.083, 6.404], [3.34, 6.514, 8.521], [2.411, 8.58, 6.495], [6.914, 4.845, 7.689], [6.57, 0.183, 12.715], [8.411, 7.38, 8.228], [0.27, 9.47, 10.078], [9.25, 10.048, 12.09], [1.298, 2.406, 10.657], [0.404, 7.352, 8.624], [8.251, 6.157, 5.905], [1.647, 2.975, 7.703], [6.047, 0.08, 6.339], [3.04, 8.443, 12.207], [5.942, 1.275, 8.675], [7.599, 3.38, 11.59], [10.173, 9.781, 6.08], [5.837, 10.44, 9.579], [8.738, 3.546, 5.921], [4.801, 0.306, 10.777], [0.667, 8.96, 8.645], [6.67, 3.403, 12.914], [1.58, 9.17, 12.144], [4.307, 1.65, 13.087], [5.114, 9.332, 18.241], [1.822, 4.271, 24.067], [8.819, 4.265, 24.073], [0.07, 0.13, 23.775], [0.076, 6.855, 25.168], [5.558, 10.453, 19.986], [5.47, 9.308, 21.858], [7.073, 5.38, 23.788], [7.762, 3.565, 14.562], [7.073, 0.131, 23.782], [5.325, 5.711, 25.599], [0.055, 2.851, 23.584], [3.572, 1.602, 25.168], [10.204, 3.804, 19.908], [1.82, 0.462, 25.585], [5.224, 6.782, 21.555], [5.319, 2.899, 25.552], [1.813, 9.208, 21.957], [1.83, 8.155, 25.531], [3.589, 8.104, 23.58], [0.066, 1.603, 25.167], [6.871, 0.602, 17.076], [3.58, 6.857, 25.167], [0.722, 1.58, 16.534], [8.826, 8.152, 25.545], [7.259, 1.262, 19.708], [1.826, 5.715, 25.591], [1.814, 2.901, 25.534], [5.326, 9.516, 24.063], [8.908, 10.481, 20.277], [8.822, 0.457, 25.593], [3.575, 0.131, 23.773], [5.33, 8.153, 25.543], [7.031, 2.597, 21.457], [1.751, 0.054, 20.223], [5.325, 4.266, 24.076], [5.164, 1.572, 21.227], [3.39, 2.856, 21.463], [1.743, 3.962, 21.962], [0.131, 7.837, 21.498], [5.317, 0.456, 25.591], [8.729, 4.037, 21.945], [7.73, 8.142, 16.482], [7.069, 1.603, 25.175], [8.826, 1.468, 21.687], [8.821, 9.516, 24.066], [3.579, 4.315, 19.917], [8.828, 5.709, 25.597], [3.58, 2.852, 23.587], [6.701, 3.03, 16.005], [3.577, 5.379, 23.783], [6.955, 2.642, 17.981], [5.011, 1.601, 18.416], [5.376, 4.011, 21.887], [7.182, 3.834, 19.842], [8.813, 2.9, 25.551], [7.068, 2.85, 23.59], [1.824, 9.52, 24.06], [7.227, 9.245, 19.983], [0.072, 5.377, 23.782], [3.66, 8.033, 21.473], [8.729, 5.681, 17.932], [0.077, 2.656, 21.507], [3.687, 7.085, 19.286], [1.814, 1.424, 21.735], [2.018, 6.806, 21.151], [8.785, 5.274, 20.246], [8.884, 6.729, 21.698], [0.07, 8.102, 23.582], [7.078, 6.856, 25.174], [7.082, 7.824, 21.452], [7.079, 8.101, 23.585], [7.106, 6.423, 19.95], [3.865, 3.016, 18.34], [3.475, 8.646, 17.975], [8.996, 10.646, 15.408], [5.333, 4.148, 18.142], [0.189, 2.753, 18.279], [0.137, 9.258, 20.09], [0.455, 1.526, 14.814], [9.197, 10.116, 18.127], [1.618, 7.364, 18.035], [0.053, 6.408, 19.868], [1.507, 4.682, 18.319], [10.289, 6.962, 16.025], [3.555, 8.184, 16.366], [1.918, 2.39, 14.072], [3.614, 9.677, 20.248], [2.719, 2.031, 19.525], [8.712, 6.55, 16.418], [8.879, 2.782, 17.674], [8.158, 9.989, 16.746], [2.275, 9.964, 18.153], [9.485, 2.543, 14.364], [0.653, 10.478, 14.169], [8.868, 9.235, 21.931], [8.117, 5.466, 15.089], [3.068, 3.025, 16.854], [0.087, 1.296, 19.762], [1.812, 6.15, 19.234], [5.453, 5.25, 20.179]]}, "run_times": ["melt and quench of 2 cells with the learned potential PET-MAD, 64 runs (173 atoms): 3,276 to 6,754 s each on 4 vCPUs (AMD EPYC).", "r²SCAN relaxation, 128 runs (173 atoms): 110 to 1,056 s each on 16 vCPUs (AMD EPYC, Intel Xeon).", "HSE06 single point, 4 runs (173 atoms): 512 to 878 s each on 16 vCPUs (AMD EPYC, Intel Xeon)."]}